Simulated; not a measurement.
{"material": "amorphous In₃₇Sn₃₄Zn₂₉ oxide", "nominal_atomic_percent": {"In": 14.65, "O": 60.4, "Sn": 13.47, "Zn": 11.49}, "how_its_cells_were_made": "The learned potential PET-MAD-S 1.6 cooled 6 melts of about 96 atoms (starting temperature 3600 to 4000 K) at 79 to 240 K/ps, with its pressure corrected to DFT's, to 45% of their starting temperature, and then to 300 K in a few ps. VASP, in r²SCAN+rVV10 without spin, then relaxed each glass's atoms and volume at 0 K. Springs kept the hot anions from pairing. So fast a quench leaves more disorder than a real glass has, and the composition may really crystallise or unmix.", "cell": "Number 1 of 6. One cell's values scatter about the glass's.", "atoms_in_the_cell": {"In": 14, "O": 58, "Sn": 13, "Zn": 11}, "structure": {"method": "A learned potential's quench, last relaxed in r²SCAN+rVV10 by our DFT code.", "cubic_cell_side_angstrom": 10.588, "positions_angstrom": {"In": [[9.55, 4.1, 6.24], [7.58, 5.61, 8.71], [6.21, 9.88, 4.92], [6.81, 9.27, 8.56], [4.24, 5.26, 3.68], [5.34, 3.63, 6.68], [9.75, 0.39, 10.3], [5.31, 7.9, 0.99], [9.54, 7.52, 10.33], [6.47, 2.34, 9.74], [1.04, 10.02, 8.03], [6.82, 10.55, 1.38], [8.32, 1.21, 7.21], [3.69, 0.73, 1.39]], "O": [[3.69, 7.38, 10.21], [3.11, 0.11, 8.55], [10.12, 10.34, 6.61], [3.71, 3.93, 5.27], [4.84, 3.64, 9.99], [6.7, 6.15, 3.01], [0.73, 4.35, 7.76], [5.02, 8.36, 7.71], [7.84, 0.56, 9.26], [0.51, 1.36, 8.95], [0.81, 4.58, 5.14], [4.87, 0.93, 5.5], [9.76, 0.19, 3.75], [1.9, 10.01, 4.0], [8.07, 5.51, 6.62], [1.7, 2.03, 5.47], [2.63, 2.15, 0.44], [10.16, 8.21, 3.99], [0.8, 0.31, 1.17], [8.66, 6.1, 1.32], [9.67, 5.81, 8.98], [5.1, 6.28, 5.35], [6.85, 0.89, 3.53], [0.62, 6.11, 2.48], [10.52, 7.06, 6.46], [1.01, 7.06, 10.11], [10.58, 3.79, 0.5], [7.68, 7.61, 9.33], [2.96, 5.78, 7.56], [10.14, 9.24, 9.25], [6.14, 1.96, 7.69], [0.05, 2.84, 2.98], [6.46, 3.85, 4.94], [1.8, 8.34, 1.94], [7.64, 4.02, 10.26], [3.56, 1.85, 3.16], [8.57, 1.1, 1.31], [7.42, 9.97, 6.64], [3.91, 6.91, 2.35], [5.86, 6.05, 0.2], [8.14, 3.62, 2.52], [5.64, 9.55, 10.28], [2.15, 8.22, 7.62], [3.41, 2.78, 7.72], [2.63, 4.53, 2.54], [7.63, 7.96, 4.82], [4.37, 9.61, 2.18], [5.64, 5.31, 7.93], [4.37, 8.87, 5.01], [6.83, 8.7, 2.26], [8.82, 3.09, 7.93], [5.3, 3.92, 2.35], [2.68, 4.98, 10.48], [2.47, 7.04, 4.76], [9.42, 8.73, 1.51], [9.03, 2.24, 5.3], [5.59, 1.49, 0.86], [9.17, 5.7, 4.04]], "Sn": [[2.18, 3.78, 6.52], [9.89, 4.62, 2.19], [0.5, 6.5, 4.57], [4.31, 5.49, 9.43], [6.85, 4.79, 1.41], [8.37, 7.54, 2.87], [0.95, 6.45, 8.15], [3.79, 7.43, 6.44], [2.17, 6.48, 1.1], [8.71, 1.81, 3.25], [3.19, 8.54, 3.42], [7.06, 5.85, 4.98], [0.34, 9.61, 2.61]], "Zn": [[2.36, 1.97, 9.16], [1.97, 3.1, 3.65], [4.4, 0.95, 7.37], [3.76, 8.96, 9.12], [5.47, 2.39, 3.73], [3.12, 0.78, 4.74], [0.86, 2.24, 1.2], [9.26, 8.71, 5.88], [9.96, 3.78, 9.32], [0.15, 0.97, 5.25], [3.74, 3.65, 1.07]]}}, "density": {"method": "The volume that VASP's r²SCAN+rVV10 gave after the learned potential's quench.", "known_error": "It was 4% from the measured density (root mean square) in 45 oxide glasses and dense films.", "g_per_cm3": 6.71}, "thermal_conductivity": {"method": "Calculated by the harmonic theory of Allen and Feldman, in r²SCAN+rVV10 without spin, by our plane-wave PAW DFT code. That relaxed the cell's atoms again at its volume, to 0.003 eV/Å, and found its force constants by perturbation theory, at 500 eV and Γ. They were interpolated to 4×4×4 wavevectors, with the long-ranged forces of the Born charges. A mode's diffusivity sums its couplings to the others by the heat flux, and we gave that sum's delta function a Gaussian's standard deviation of 1.1 meV, which is four spacings of the lower half of the modes. The modes have Bose–Einstein statistics, and the structure is frozen at every temperature. Anharmonicity, the long free paths of sound waves, any electrons' heat and a film's interfaces are left out.", "known_error": "It usually reads low, and it failed its check on films. For about 55 bulk oxide glasses at room temperature, it gave a median 0.8 of the measured value, and 0.65 to 1.1 for eight in ten. About a quarter of those were measured as diffusivities, which we multiplied by our own heat capacities. For 19 oxide and nitride films the median was 0.8 too, but that range was 0.5 to 1.6, and it predicted the changes between one laboratory's films no better than assuming none. In–Zn and In–Ga–Zn oxides read 0.45 to 0.75, and no oxide of Hf or Zr could be checked. Other temperatures are nearly unchecked, and the cold values can be much lower still, as Si₃N₄'s was at 100 K.", "at_300_k_w_per_m_k": 0.825, "along_x_y_and_z_at_300_k_w_per_m_k": [0.85, 0.802, 0.821], "by_temperature_w_per_m_k": {"100 K": 0.46, "150 K": 0.605, "200 K": 0.706, "250 K": 0.776, "300 K": 0.825, "400 K": 0.883, "500 K": 0.915, "600 K": 0.934}}, "dielectric_response": {"method": "Perturbation theory in r²SCAN+rVV10 by our DFT code, on a shifted 2×2×2 mesh, with the ions' part from the harmonic modes at Γ. One soft mode can dominate that part in a cell.", "known_error": "These weren't themselves checked against measurements. In 356 oxide cells both constants were a median 2% above those of a method in VASP, whose static constant erred by about 25% against measured oxides. That one was 1.6 to 1.8 times too high for five of nine films with much La or Zr, and only 0.4 to 0.6 of the four highest measured constants, those of Nb₂O₅, SrTa₂O₆, LaLuO₃ and a bismuth borate.", "electronic_dielectric_constant": 4.55, "static_dielectric_constant": 17.7, "mean_born_charges_e": {"In": 3.29, "O": -2.14, "Sn": 4.14, "Zn": 2.19}}, "notes_on_the_results": {"remarks": ["1 of the 6 melts showed Bragg peaks at first, and ended amorphous only when cooled again, faster."]}, "run_times": ["r²SCAN+rVV10 relaxation, perturbation theory with a field and Allen–Feldman sums in our DFT code (96 atoms): 662 s on 16 vCPUs (AMD EPYC)."]}